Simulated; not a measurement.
{"material": "La on InAlP₂(001)", "family": "semiconductors under one contact", "design": {"semiconductor": "InAlP2", "face": "(001)", "contact": "La"}, "name": "La on InAlP₂(001)", "semiconductor": "InAlP2", "semiconductor_face": "(001)", "contact": "La", "contact_structure": "fcc", "contact_space_group": "Fm-3m", "spin": "none, so any magnetic order is left out", "terminating_element": null, "segregated_element": null, "method": "Periodic cells of alternating semiconductor and contact, each with two interfaces and its own orientation of the contact, which takes the strain. The learned potential PET-MAD chose each cell's endings and arrangement. Our DFT code then relaxed all but the semiconductor's middle in r²SCAN (PAW, 480 eV). A barrier joins r²SCAN's Fermi level to the bulk's HSE06 band edges through the electrostatic potential in that middle, with spin–orbit coupling in the valence edge. It and the interface energy are means of the cell's two interfaces. The interface energy is against the bulk semiconductor and the strained contact, whose strain energy is the learned potential's, at the chemical potentials given, which are in the middle of any range that is left free, and against the pure element for any added atoms. That with no reservoir has each cell at the potentials that favour it least, of those that the two crystals allow with the difference between the two mixed elements held as given. A relaxation has settled once its forces are under 0.12 eV/Å and the next step promises under 0.03 eV, or once they are under 0.35 eV/Å and two steps have gained under 0.03 eV.", "check_against_measurements": {"summary": "The calculated electron barriers were compared with 84 published values, for cleanly laid metals and a few silicides on 16 semiconductors, and their difference between two semiconductors under one contact was 0.42 eV off (root mean square), or 0.38 eV without two partly finished cases. Diamond, SiC, GaN and ZnO were then set aside, as their barriers had been 0.6 to 1.2 eV off in separate checks of changing the contact, and on the other eleven it was 0.30 eV off, against 0.58 eV for predicting none, with barriers that were 0.16 eV too low on average, and nearly 0.4 eV on ZnS, ZnTe and CdTe. The difference between two contacts on one III–V crystal was worse than predicting none, and so was that between two nitrides or other such compounds on Si or Ge. On Ge, counting a later comparison, six of the seven contacts that were calculated under 0.35 eV measure 0.49 to 0.60. The ordered alloys, InAs, GaSb, AlSb, AlP, BP, BAs, BeTe, CdSe, the polar faces of CdS, compound contacts on any of these but Si and Ge, hole barriers, interface energies and the effect of changing the face are unchecked.", "properties": {"electron barrier": {"bar": "missed, with an error in a change of 0.42 eV, against a bar of 0.40 and 1.50 for predicting no change, once two partly finished cases are counted", "least_change_taken_as_resolved": "0.45 eV"}}, "failed": {"a barrier's change between two contacts on one III–V crystal": "an error in a change of 0.22 eV, against a bar of 0.40 and 0.17 for predicting no change", "a barrier's change between two nitrides or other such compounds on Si or Ge": "an error in a change of 0.36 eV, against a bar of 0.40 and 0.26 for predicting no change"}}, "notes": ["every interface is clean and at 0 K; the search lets the outer 3 to 4 Å of each crystal mix, which for a reactive metal can take up most or all of the contact, as that may be only 11 Å thick", "the search is short and can miss the lowest arrangement, and the barriers have no image lowering or band bending", "the k-mesh is shifted to leave out the zone's centre, so states at a band's very edge aren't sampled; a negative barrier means that the Fermi level lies in the band, and its size is rough", "VASP supplied the band edges' small steps from the k-mesh to the true extrema, and the spin–orbit shift", "the two mixed elements' chemical potentials differ as the energies of formation of InP and AlP do, or as nearly as the contact allows", "InAlP₂ is an ordered crystal, which stands for the alloy with equal parts"], "caution": "Some of these results are doubtful; see the notes after them.", "electron_barrier_eV": 0.58, "hole_barrier_eV": 1.65, "hse06_band_gap_eV": 2.23, "interface_energy_J_per_m2": -2.93, "interface_energy_with_no_reservoir_J_per_m2": -2.66, "values_are": "means over the cells", "cells_without_a_result": 0, "barrier_standard_error_eV": 0.19, "barrier_standard_error_is": "from the difference between a cell's two interfaces", "chemical_potentials_against_the_elements_eV": {"In": -0.36, "Al": -1.1, "P": -0.36, "La": 0.0}, "cells": [{"contact_face": "(100)", "contact_strains_percent": [-4.0, -4.0], "area_angstrom2": 64.4, "formula": "Al16In16La23P38", "electron_barrier_eV": 0.57, "hole_barrier_eV": 1.66, "interface_energy_J_per_m2": -3.01, "rough_electron_barriers_at_the_semiconductors_upper_and_lower_faces_from_the_field_in_its_middle_eV": [0.37, 0.77], "k_mesh": [4, 4, 1], "largest_force_eV_per_angstrom": 0.071, "relaxation_settled": true, "thickest_mixed_layer_angstrom": 5.6, "contact_atoms": 23, "contact_atoms_over_3.6_angstrom_from_the_semiconductors": 0, "structure_from_the_learned_potential": {"lattice_angstrom": [[8.024, 0.0, 0.0], [0.0, 8.024, 0.0], [0.313, 0.999, 36.652]], "species": ["P", "P", "La", "La", "La", "La", "P", "P", "La", "La", "P", "La", "La", "In", "In", "In", "In", "P", "P", "P", "P", "Al", "Al", "Al", "Al", "P", "P", "P", "P", "In", "In", "In", "In", "P", "P", "P", "P", "Al", "Al", "Al", "Al", "P", "P", "P", "P", "In", "In", "In", "In", "P", "P", "P", "P", "Al", "Al", "Al", "Al", "P", "P", "P", "P", "In", "In", "In", "In", "P", "P", "P", "P", "Al", "Al", "La", "Al", "Al", "P", "P", "La", "La", "La", "P", "La", "P", "La", "P", "La", "La", "La", "La", "La", "La", "La", "La", "La"], "cartesian_positions_angstrom": [[4.014, 5.115, -15.564], [-0.052, 4.961, -15.073], [5.968, 2.798, -15.166], [2.004, 2.806, -15.134], [1.96, 7.008, -14.356], [6.001, 6.876, -13.97], [7.966, 1.078, -13.813], [4.033, 1.056, -13.781], [0.074, 3.863, -12.318], [3.913, 3.852, -12.335], [2.023, 6.096, -11.797], [0.086, 0.008, -10.765], [3.937, 8.029, -10.754], [6.013, 5.48, -10.153], [6.006, 2.525, -9.99], [2.023, 2.452, -9.814], [2.016, 5.233, -9.431], [7.899, 6.052, -8.336], [4.075, 1.995, -8.296], [4.145, 6.049, -8.323], [7.967, 2.001, -8.317], [7.993, 4.017, -7.006], [4.048, 4.013, -6.998], [4.041, 0.012, -6.975], [8.004, 0.017, -6.987], [6.026, -0.0, -5.674], [6.022, 4.01, -5.676], [2.008, -0.003, -5.719], [2.009, 4.02, -5.725], [6.018, 6.018, -4.14], [6.018, 2.006, -4.14], [2.006, 6.018, -4.14], [2.006, 2.006, -4.14], [0.0, 6.018, -2.588], [0.0, 2.006, -2.588], [4.012, 6.018, -2.588], [4.012, 2.006, -2.588], [0.0, 0.0, -1.294], [8.024, 4.012, -1.294], [4.012, 8.024, -1.294], [4.012, 4.012, -1.294], [6.018, 0.0, 0.0], [6.018, 4.012, 0.0], [2.006, 0.0, 0.0], [2.006, 4.012, 0.0], [6.018, 6.018, 1.552], [6.018, 2.006, 1.552], [2.006, 6.018, 1.552], [2.006, 2.006, 1.552], [0.0, 6.018, 3.104], [0.0, 2.006, 3.104], [4.012, 6.018, 3.104], [4.012, 2.006, 3.104], [0.0, 0.0, 4.398], [8.024, 4.012, 4.398], [4.012, 8.024, 4.398], [4.012, 4.012, 4.398], [6.017, -0.069, 5.712], [6.024, 4.074, 5.722], [2.012, -0.099, 5.694], [1.996, 4.103, 5.706], [1.964, 1.993, 7.04], [6.074, 2.007, 7.126], [5.998, 6.007, 7.375], [2.056, 6.033, 7.419], [3.93, 2.104, 8.609], [0.081, 1.764, 8.752], [-0.004, 5.968, 9.017], [4.058, 6.142, 9.057], [4.182, 3.968, 10.009], [0.14, 3.763, 10.001], [5.816, 0.489, 10.232], [0.814, 7.88, 10.37], [2.873, 1.419, 10.746], [6.176, 3.51, 11.333], [2.129, 3.772, 11.44], [3.307, 6.625, 12.123], [7.623, 5.821, 12.634], [0.316, 1.685, 12.953], [5.789, 7.945, 13.183], [4.369, 2.456, 13.349], [1.604, 7.35, 14.413], [4.519, 6.545, 15.554], [3.634, 3.849, 15.708], [0.984, 4.869, 15.954], [7.118, 0.241, 15.92], [6.323, 3.301, 16.723], [2.489, 1.291, 16.487], [0.322, 2.06, 19.44], [4.592, 0.823, 19.511], [1.919, 6.606, 19.011], [6.627, 6.428, 19.051], [3.87, 4.286, 18.609]]}, "structure_relaxed_in_r2scan": {"lattice_angstrom": [[8.024, 0.0, 0.0], [0.0, 8.024, 0.0], [-0.067, 1.35, 37.058]], "species": ["P", "P", "La", "La", "La", "La", "P", "P", "La", "La", "P", "La", "La", "In", "In", "In", "In", "P", "P", "P", "P", "Al", "Al", "Al", "Al", "P", "P", "P", "P", "In", "In", "In", "In", "P", "P", "P", "P", "Al", "Al", "Al", "Al", "P", "P", "P", "P", "In", "In", "In", "In", "P", "P", "P", "P", "Al", "Al", "Al", "Al", "P", "P", "P", "P", "In", "In", "In", "In", "P", "P", "P", "P", "Al", "Al", "La", "Al", "Al", "P", "P", "La", "La", "La", "P", "La", "P", "La", "P", "La", "La", "La", "La", "La", "La", "La", "La", "La"], "cartesian_positions_angstrom": [[4.004, 4.966, -15.74], [-0.099, 4.811, -15.162], [5.994, 2.594, -15.233], [1.977, 2.676, -15.062], [1.944, 6.806, -14.378], [5.968, 6.648, -13.932], [7.942, 0.86, -13.875], [4.024, 0.904, -13.832], [0.09, 3.777, -12.362], [3.87, 3.76, -12.342], [2.004, 6.034, -11.782], [0.067, 0.002, -10.882], [3.926, 8.027, -10.879], [6.005, 5.452, -10.222], [5.996, 2.499, -9.959], [2.013, 2.406, -9.76], [2.006, 5.22, -9.398], [7.863, 6.028, -8.347], [4.078, 1.983, -8.277], [4.166, 6.033, -8.335], [7.951, 1.984, -8.302], [7.982, 4.008, -7.011], [4.048, 4.012, -7.003], [4.036, -0.015, -6.984], [7.997, -0.015, -6.995], [6.019, 0.0, -5.669], [6.017, 4.01, -5.664], [2.003, -0.006, -5.718], [2.003, 4.024, -5.718], [6.018, 6.018, -4.14], [6.018, 2.006, -4.14], [2.006, 6.018, -4.14], [2.006, 2.006, -4.14], [0.0, 6.018, -2.588], [0.0, 2.006, -2.588], [4.012, 6.018, -2.588], [4.012, 2.006, -2.588], [0.0, 0.0, -1.294], [8.024, 4.012, -1.294], [4.012, 8.024, -1.294], [4.012, 4.012, -1.294], [6.018, 0.0, 0.0], [6.018, 4.012, 0.0], [2.006, 0.0, 0.0], [2.006, 4.012, 0.0], [6.018, 6.018, 1.552], [6.018, 2.006, 1.552], [2.006, 6.018, 1.552], [2.006, 2.006, 1.552], [0.0, 6.018, 3.104], [0.0, 2.006, 3.104], [4.012, 6.018, 3.104], [4.012, 2.006, 3.104], [0.0, 0.0, 4.398], [8.024, 4.012, 4.398], [4.012, 8.024, 4.398], [4.012, 4.012, 4.398], [6.018, -0.064, 5.723], [6.024, 4.072, 5.709], [2.017, -0.096, 5.7], [2.001, 4.12, 5.702], [1.998, 2.011, 7.038], [6.091, 2.022, 7.142], [6.062, 5.993, 7.396], [2.113, 6.032, 7.455], [3.939, 2.185, 8.633], [0.126, 1.792, 8.742], [0.051, 6.002, 9.045], [4.118, 6.175, 9.094], [4.233, 4.017, 10.071], [0.206, 3.783, 10.017], [5.775, 0.56, 10.27], [0.805, 7.97, 10.377], [2.851, 1.574, 10.808], [6.24, 3.443, 11.316], [2.144, 3.86, 11.555], [3.198, 6.756, 12.151], [7.54, 5.904, 12.502], [0.34, 1.675, 12.99], [5.699, 7.994, 13.244], [4.442, 2.587, 13.408], [1.432, 7.216, 14.451], [4.387, 6.329, 15.522], [3.453, 3.648, 15.902], [0.824, 4.715, 15.913], [7.07, 0.16, 15.96], [6.08, 3.17, 17.026], [2.518, 1.013, 16.625], [0.209, 1.942, 19.644], [4.003, 1.288, 20.004], [1.461, 6.648, 19.376], [6.17, 6.515, 19.294], [3.385, 4.245, 18.769]]}}, {"contact_face": "(110)", "contact_strains_percent": [1.8, -4.0], "area_angstrom2": 96.6, "formula": "Al23In24La35P56", "electron_barrier_eV": 0.59, "hole_barrier_eV": 1.64, "interface_energy_J_per_m2": -2.85, "rough_electron_barriers_at_the_semiconductors_upper_and_lower_faces_from_the_field_in_its_middle_eV": [0.26, 0.92], "depth_of_the_deepest_atom_whose_bonding_differs_from_the_bulks_angstrom": 4.4, "k_mesh": [4, 4, 1], "largest_force_eV_per_angstrom": 0.095, "relaxation_settled": true, "thickest_mixed_layer_angstrom": 7.1, "contact_atoms": 35, "contact_atoms_over_3.6_angstrom_from_the_semiconductors": 1, "structure_from_the_learned_potential": {"lattice_angstrom": [[4.012, 8.024, 0.0], [-8.024, 8.024, 0.0], [-2.51, -0.812, 36.645]], "species": ["P", "P", "P", "La", "La", "P", "P", "La", "P", "La", "P", "La", "La", "P", "In", "In", "In", "In", "La", "In", "La", "In", "P", "La", "P", "P", "P", "P", "P", "Al", "Al", "Al", "Al", "Al", "Al", "P", "P", "P", "P", "P", "P", "In", "In", "In", "In", "In", "In", "P", "P", "P", "P", "P", "P", "Al", "Al", "Al", "Al", "Al", "Al", "P", "P", "P", "P", "P", "P", "In", "In", "In", "In", "In", "In", "P", "P", "P", "P", "P", "P", "Al", "Al", "Al", "Al", "Al", "Al", "P", "P", "P", "P", "P", "P", "In", "In", "In", "In", "In", "In", "P", "P", "P", "P", "P", "P", "La", "Al", "Al", "Al", "Al", "Al", "La", "La", "La", "P", "P", "P", "P", "La", "La", "La", "P", "La", "La", "La", "La", "P", "La", "La", "La", "La", "La", "La", "La", "La", "La", "La", "La", "La", "La", "La", "La"], "cartesian_positions_angstrom": [[2.944, 6.615, -15.987], [-5.116, 8.892, -16.198], [-2.221, 3.812, -14.645], [-0.778, 10.115, -14.005], [-0.019, 6.029, -14.311], [1.81, 3.803, -13.848], [-2.218, 12.49, -13.525], [-4.137, 14.611, -13.305], [-2.516, 7.595, -13.818], [-4.93, 9.293, -13.17], [1.454, 8.286, -12.819], [-0.727, 2.554, -12.401], [-3.557, 5.434, -12.011], [-2.453, 8.746, -11.866], [2.224, 4.449, -11.344], [0.051, 10.025, -11.042], [-0.381, 5.703, -10.989], [-6.25, 7.176, -10.576], [-2.658, 11.905, -10.306], [-5.985, 9.959, -9.867], [2.137, 7.595, -9.782], [-2.011, 3.674, -9.534], [-4.101, 5.374, -8.988], [-2.27, 7.796, -9.182], [-0.044, 9.755, -8.416], [-3.829, 14.113, -8.424], [-0.118, 2.018, -8.43], [-3.958, 10.173, -8.267], [0.079, 5.997, -8.331], [-0.032, 11.878, -7.152], [-7.979, 8.04, -7.067], [0.012, 3.985, -7.01], [-3.972, 12.18, -6.977], [0.076, 7.914, -6.938], [-4.139, 8.355, -6.799], [-1.959, 12.036, -5.707], [-6.098, 8.034, -5.653], [2.024, 4.024, -5.708], [2.072, 8.013, -5.696], [-2.043, 4.006, -5.75], [-2.026, 7.999, -5.745], [-2.006, 10.03, -4.14], [-6.018, 6.018, -4.14], [-6.018, 10.03, -4.14], [2.006, 6.018, -4.14], [2.006, 10.03, -4.14], [-2.006, 6.018, -4.14], [0.0, 10.03, -2.588], [-4.012, 6.018, -2.588], [-4.012, 10.03, -2.588], [-4.012, 14.041, -2.588], [0.0, 2.006, -2.588], [0.0, 6.018, -2.588], [0.0, 12.035, -1.294], [-4.012, 8.024, -1.294], [-4.012, 12.035, -1.294], [0.0, 0.0, -1.294], [0.0, 4.012, -1.294], [0.0, 8.024, -1.294], [-2.006, 12.035, 0.0], [-6.018, 8.024, 0.0], [2.006, 4.012, 0.0], [2.006, 8.024, 0.0], [-2.006, 4.012, 0.0], [-2.006, 8.024, 0.0], [-2.006, 10.03, 1.552], [-6.018, 6.018, 1.552], [-6.018, 10.03, 1.552], [2.006, 6.018, 1.552], [2.006, 10.03, 1.552], [-2.006, 6.018, 1.552], [0.0, 10.03, 3.104], [-4.012, 6.018, 3.104], [-4.012, 10.03, 3.104], [-4.012, 14.041, 3.104], [0.0, 2.006, 3.104], [0.0, 6.018, 3.104], [0.0, 12.035, 4.398], [-4.012, 8.024, 4.398], [-4.012, 12.035, 4.398], [0.0, 0.0, 4.398], [0.0, 4.012, 4.398], [0.0, 8.024, 4.398], [-2.006, 12.102, 5.734], [-6.017, 8.086, 5.711], [2.013, 3.915, 5.745], [2.008, 7.93, 5.662], [-2.018, 3.934, 5.726], [-2.005, 8.116, 5.663], [-2.018, 6.078, 7.069], [1.952, 9.854, 7.215], [2.087, 5.941, 7.231], [-1.98, 10.101, 7.254], [-5.99, 6.12, 7.267], [-6.087, 9.985, 7.408], [0.001, 5.869, 8.663], [-3.938, 6.176, 8.794], [-0.038, 9.947, 8.878], [-3.973, 14.184, 8.891], [-3.922, 10.088, 8.961], [-0.176, 1.828, 8.995], [-2.105, 3.998, 9.769], [-0.442, 7.822, 9.88], [-3.145, 8.022, 10.118], [-4.154, 12.236, 10.196], [3.232, 7.905, 10.368], [0.762, 4.977, 10.91], [-6.027, 9.94, 11.088], [-5.522, 6.053, 11.335], [-1.684, 10.503, 11.555], [1.157, 7.391, 11.622], [-3.233, 4.16, 12.289], [-3.85, 8.373, 12.403], [-7.751, 8.087, 12.489], [-4.966, 13.336, 12.983], [-1.562, 6.584, 13.015], [-0.713, 2.909, 13.452], [-2.362, 12.653, 13.868], [2.094, 7.815, 14.618], [-5.869, 7.609, 14.561], [-3.397, 10.064, 14.861], [-3.992, 3.763, 15.071], [-1.343, 5.092, 15.579], [-1.889, 2.332, 17.162], [-3.447, 6.756, 17.107], [-6.588, 12.138, 16.19], [-0.558, 7.964, 16.791], [-3.242, 13.399, 16.667], [-1.279, 4.957, 18.537], [-3.67, 10.243, 18.121], [2.46, 6.561, 18.808], [-0.738, 11.669, 19.029], [-7.117, 9.018, 17.548], [-0.975, 8.281, 20.638], [-2.975, 13.084, 21.218], [-2.077, 1.546, 20.708], [-4.831, 7.4, 19.921], [-6.603, 11.034, 20.661]]}, "structure_relaxed_in_r2scan": {"lattice_angstrom": [[4.012, 8.024, 0.0], [-8.024, 8.024, 0.0], [-2.567, -0.489, 36.933]], "species": ["P", "P", "P", "La", "La", "P", "P", "La", "P", "La", "P", "La", "La", "P", "In", "In", "In", "In", "La", "In", "La", "In", "P", "La", "P", "P", "P", "P", "P", "Al", "Al", "Al", "Al", "Al", "Al", "P", "P", "P", "P", "P", "P", "In", "In", "In", "In", "In", "In", "P", "P", "P", "P", "P", "P", "Al", "Al", "Al", "Al", "Al", "Al", "P", "P", "P", "P", "P", "P", "In", "In", "In", "In", "In", "In", "P", "P", "P", "P", "P", "P", "Al", "Al", "Al", "Al", "Al", "Al", "P", "P", "P", "P", "P", "P", "In", "In", "In", "In", "In", "In", "P", "P", "P", "P", "P", "P", "La", "Al", "Al", "Al", "Al", "Al", "La", "La", "La", "P", "P", "P", "P", "La", "La", "La", "P", "La", "La", "La", "La", "P", "La", "La", "La", "La", "La", "La", "La", "La", "La", "La", "La", "La", "La", "La", "La"], "cartesian_positions_angstrom": [[3.234, 6.56, -16.177], [-4.96, 8.701, -16.385], [-2.046, 3.557, -14.74], [-0.758, 9.858, -13.961], [-0.039, 5.853, -14.238], [1.998, 3.656, -13.934], [-1.973, 12.514, -13.872], [-4.114, 14.371, -13.39], [-2.543, 7.289, -14.088], [-4.683, 9.128, -13.135], [1.575, 8.135, -12.963], [-0.645, 2.352, -12.384], [-3.617, 5.302, -12.053], [-2.374, 9.514, -11.564], [2.236, 4.362, -11.367], [0.12, 10.02, -10.988], [-0.379, 5.611, -10.973], [-6.26, 7.279, -10.742], [-2.648, 11.964, -10.027], [-5.925, 9.951, -9.848], [2.166, 7.49, -9.818], [-1.99, 3.659, -9.501], [-4.015, 5.366, -8.986], [-2.308, 7.877, -9.246], [-0.046, 9.756, -8.373], [-3.792, 14.157, -8.372], [-0.098, 1.986, -8.416], [-3.963, 10.159, -8.161], [0.082, 5.957, -8.34], [-0.01, 11.868, -7.152], [-8.011, 8.047, -7.003], [0.015, 3.964, -7.019], [-3.992, 12.172, -6.926], [0.018, 7.886, -6.921], [-4.203, 8.089, -6.962], [-1.948, 12.047, -5.7], [-6.102, 8.038, -5.63], [2.002, 4.027, -5.685], [2.024, 8.009, -5.679], [-2.032, 3.999, -5.735], [-2.067, 8.004, -5.726], [-2.006, 10.03, -4.14], [-6.018, 6.018, -4.14], [-6.018, 10.03, -4.14], [2.006, 6.018, -4.14], [2.006, 10.03, -4.14], [-2.006, 6.018, -4.14], [0.0, 10.03, -2.588], [-4.012, 6.018, -2.588], [-4.012, 10.03, -2.588], [-4.012, 14.041, -2.588], [0.0, 2.006, -2.588], [0.0, 6.018, -2.588], [0.0, 12.035, -1.294], [-4.012, 8.024, -1.294], [-4.012, 12.035, -1.294], [0.0, 0.0, -1.294], [0.0, 4.012, -1.294], [0.0, 8.024, -1.294], [-2.006, 12.035, 0.0], [-6.018, 8.024, 0.0], [2.006, 4.012, 0.0], [2.006, 8.024, 0.0], [-2.006, 4.012, 0.0], [-2.006, 8.024, 0.0], [-2.006, 10.03, 1.552], [-6.018, 6.018, 1.552], [-6.018, 10.03, 1.552], [2.006, 6.018, 1.552], [2.006, 10.03, 1.552], [-2.006, 6.018, 1.552], [0.0, 10.03, 3.104], [-4.012, 6.018, 3.104], [-4.012, 10.03, 3.104], [-4.012, 14.041, 3.104], [0.0, 2.006, 3.104], [0.0, 6.018, 3.104], [0.0, 12.035, 4.398], [-4.012, 8.024, 4.398], [-4.012, 12.035, 4.398], [0.0, 0.0, 4.398], [0.0, 4.012, 4.398], [0.0, 8.024, 4.398], [-2.008, 12.141, 5.729], [-6.022, 8.055, 5.696], [2.013, 3.949, 5.719], [2.012, 7.929, 5.673], [-2.018, 3.937, 5.718], [-2.003, 8.12, 5.674], [-2.054, 6.072, 7.083], [2.002, 9.858, 7.237], [2.098, 5.94, 7.263], [-1.951, 10.146, 7.255], [-6.04, 6.136, 7.339], [-6.093, 9.986, 7.342], [-0.005, 5.81, 8.646], [-3.959, 6.14, 8.828], [-0.007, 9.938, 8.859], [-4.022, 14.126, 8.984], [-3.949, 10.084, 8.866], [-0.116, 1.862, 9.003], [-2.115, 4.03, 9.817], [-0.441, 7.782, 9.793], [-3.155, 8.043, 10.007], [-3.666, 12.099, 10.184], [3.276, 7.975, 10.381], [0.626, 5.149, 10.988], [-5.978, 10.056, 11.07], [-5.384, 5.979, 11.48], [-1.378, 10.331, 11.624], [1.142, 7.532, 11.578], [-3.176, 4.159, 12.391], [-3.808, 8.394, 12.296], [-7.708, 8.211, 12.51], [-4.929, 13.464, 12.833], [-1.59, 6.625, 13.09], [-0.585, 3.064, 13.533], [-2.396, 12.875, 14.033], [2.066, 7.979, 14.527], [-5.723, 7.796, 14.563], [-3.609, 10.262, 14.601], [-4.08, 3.713, 15.14], [-1.375, 5.164, 15.692], [-1.888, 2.519, 17.241], [-3.552, 6.722, 17.02], [-6.544, 12.321, 16.13], [-0.564, 8.071, 16.759], [-3.45, 13.469, 16.74], [-1.043, 5.024, 18.711], [-3.479, 10.359, 18.061], [2.555, 6.638, 18.729], [-0.662, 11.709, 19.15], [-7.107, 9.205, 17.673], [-1.027, 8.362, 20.998], [-2.775, 13.155, 21.212], [-1.925, 1.659, 20.956], [-4.72, 7.563, 20.099], [-6.404, 11.165, 20.822]]}}], "notes_on_the_results": {"notes": ["in cells 1 and 2 the two interfaces together are rich in the semiconductor's anions, as the search could choose among a face's endings and add atoms; a real contact with fewer to draw on could have another barrier", "in cell 1 none of the contact's atoms is clear of the semiconductor's, so the Fermi level is the reacted layer's, which needn't be a metal", "in all of its cells the two crystals have mixed, so the interface isn't abrupt: the barrier there is that of the mixed layer found, and not of the contact's own crystal and face, and the interface energy includes the heat of that reaction, as far as this thin cell and short search let it go", "the search could add or remove atoms at the chemical potentials given, as if from a reservoir, and the interface energy includes what that gained; had the two crystals been their only source, with pure elements left over or the alloy's proportions shifted, the same cells would give −2.66 J/m², or less if those elements reacted in turn", "in cell 2 the thin contact has sheared, changed its structure or lost its order, as most atoms in its middle have left its crystal's sites, and the interface energy includes what that gained", "along (001) this ordered alloy is a stack of pure planes, and the search tried only three of each face's four endings, so which parent compound's layer meets the contact, and a surplus of up to a plane, may come from that limit or from only a slight preference"]}, "run_times": ["structure search with the learned potential PET-MAD, 2 runs (93 to 138 atoms): 292 to 432 s each on 16 vCPUs (Intel Xeon).", "r²SCAN relaxation in our DFT code, 2 runs (93 to 138 atoms): 344 to 633 s each on 16 vCPUs (Intel Xeon).", "r²SCAN single point in our DFT code (93 atoms): 254 s on 16 vCPUs (AMD EPYC).", "r²SCAN single point in our DFT code (138 atoms): 204 s on 16 vCPUs (AMD EPYC)."]}